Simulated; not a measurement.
{"formula": "Y2ZnGe", "space_group": "P2_1/m", "property": "magnetic moments under pressure", "method": {"name": "r²SCAN, from cells of slightly less and more volume with the shape and atoms relaxed, at 0 K", "program": "dft", "known_error": "In our tests of r²SCAN on three strongly magnetic metals, the net moment's fall with pressure was within 12% of the measured one in two of them, but three times too small in YFe₂, and in 29 crystals whose d ln m/d ln V was 1 or more, another meta-GGA found no magnetic order in half, and typically differed by a factor of two in the rest."}, "caution": "The crystal's structure or ground state is in some doubt; see the notes after the results.", "structure": {"cell": {"a": 5.803, "b": 4.074, "c": 8.34, "beta": 108.99}, "sites": [["Y", "2e", 0.2106, 0.25, 0.4287], ["Y", "2e", 0.7117, 0.25, 0.9302], ["Zn", "2e", 0.639, 0.25, 0.286], ["Ge", "2e", 0.1389, 0.25, 0.7882]], "relaxed_in": "r²SCAN", "starting_structure": "a calculated one from the Alexandria database"}, "values": {"log_moment_slope_with_log_volume": -0.96, "hydrostatic_bulk_modulus_GPa": 74.0}, "ground_state": {"method": "r²SCAN", "program": "dft", "energy_above_hull_meV_per_atom": 49, "magnetic_order": "ferromagnetic", "kind_of_order_is_decided_in_this_method": false}, "notes_on_the_results": {"notes": ["With 2% less and more volume (steps of 0.02 in ln V), and the shape and atoms relaxed, in the same magnetic order, the pressure changes by +1.54 and −1.42 GPa, which is a bulk modulus of 74.0 GPa. Each 1% of volume changes a by 0.31%, b by 0.30% and c by 0.36%, and the angles too.", "The integral of the spin density's size, which is 0.19 μB per atom, changes by +1.97% when squeezed and by −1.88% when stretched, so d ln m/d ln V is −0.96. The net moment changes by +0.020 and −0.018 μB per formula unit.", "The remaining notes are on the crystal's structure and ground state.", "DFT often gives a metal weak moments that the real one lacks, so this one's may not be real."]}, "run_times": {"this_property": ["r²SCAN relaxation in a fixed cell, 7 runs (8 atoms, 480 k-points, spin-polarised): from 40 s (1 step) to 89 s (3 steps) on 16 vCPUs, summing to 7.4 min."]}}